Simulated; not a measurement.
{"formula": "CsMoO2(NO3)3", "space_group": "C2", "property": "surface energy and band edges", "of": {"face": "(2 2 -1)", "terminations": ["half a plane of O, with Cs (out of CsO3N) at 0.51 Å, ON (out of ON2) at 0.97 Å, O (out of CsO) at 1.47 Å, ON (out of O3N) at 1.72 Å, 2 O (out of 3 O) at 2.14 Å and MoO2 at 3.39 Å beneath it as cut", "O, with O (out of 3 O) at 0.27 Å, O at 0.54 Å, 2 O (out of O3N) at 0.62 Å, Cs (out of CsO) at 0.91 Å, MoON at 1.28 Å, N (out of ON2) at 1.48 Å, ON at 1.65 Å, O3N (out of CsO3N) at 1.95 Å, 3 O at 2.16 Å, half a plane of O at 2.42 Å and MoO2 at 2.52 Å beneath it as cut"]}, "method": {"name": "r²SCAN on a slab", "program": "dft"}, "notes": ["The cut isn't flat, but goes round some atoms.", "The cut breaks 12.6 Cs–O (3.12 to 3.59 Å) bonds per nm², for the two new faces together.", "The slab's two sides differ, so its energy and stress are their means, and any pair of numbers is in the order of the terminations.", "The slab is bare and stoichiometric. A learned potential (PET-OMat) chose its cut.", "The remaining notes are on the crystal's structure and ground state.", "In a wide-gap oxide of Ti, V, Nb, Ta, Mo or W, the gap in r²SCAN is typically 0 to 15% below the measured edge of absorption, by our tests."], "caution": "Some of these results are doubtful; see the notes after them.", "structure": {"cell": {"a": 13.052, "b": 8.397, "c": 10.012, "beta": 114.56}, "sites": [["Cs", "2a", 0, 0, 0], ["Cs", "2b", 0, 0.3918, 0.5], ["Mo", "4c", 0.1951, 0.8877, 0.7113], ["N", "4c", 0.1243, 0.5866, 0.2161], ["N", "4c", 0.1535, 0.0261, 0.4169], ["N", "4c", 0.1765, 0.3521, 0.958], ["O", "4c", 0.0386, 0.6616, 0.1844], ["O", "4c", 0.0938, 0.2954, 0.8605], ["O", "4c", 0.0919, 0.9415, 0.7615], ["O", "4c", 0.115, 0.1327, 0.3281], ["O", "4c", 0.1363, 0.0444, 0.5402], ["O", "4c", 0.1458, 0.4621, 0.2998], ["O", "4c", 0.1543, 0.7141, 0.6192], ["O", "4c", 0.1939, 0.2998, 0.0955], ["O", "4c", 0.1997, 0.6189, 0.1718], ["O", "4c", 0.2029, 0.9084, 0.4047], ["O", "4c", 0.2422, 0.4457, 0.9457]], "relaxed_in": "r²SCAN", "starting_structure": "a calculated one from the Materials Project", "slab": {"atoms": 192, "thickness_A": 21.0, "surface_cell": {"a": 7.76, "b": 18.78, "gamma": 101.6}}}, "values": {"mean_surface_energy_J_per_m2": null, "ionisation_energy_eV": null, "electron_affinity_eV": null}, "ground_state": {"method": "r²SCAN", "program": "dft", "energy_above_hull_meV_per_atom": 0, "magnetic_order": "none"}, "notes_on_the_results": {"notes": ["As cut, the slab has an electric field inside, from a polar cut or from charge that passes between its sides, and it wasn't relaxed. Another termination of this face needn't have one. Such a field tilts a slab's levels, and makes its energy depend on its thickness. So its figures are unreliable, and none is given as a value."], "on_the_method": {"known_error": "None applies, since it gives no value."}}, "run_times": {"this_property": ["The learned potential PET-OMat, first guess at the structure, which DFT may not use (32 atoms): 32 s on 4 vCPUs (AMD EPYC).", "The learned potential PET-OMat, screening and relaxations of candidate slabs, 6 runs (at most 128 atoms): from 3.7 min (1 face) to 16 min (13 faces) on 16 vCPUs, summing to 49 min.", "r²SCAN single point, 16 runs: from 12 s (32 atoms, 36 k-points) to 10 min (192 atoms, 21 k-points, cell with vacuum) on 16 vCPUs (AMD EPYC), summing to 34 min.", "r²SCAN single point, 3 runs (32 atoms): from 21 s (24 k-points) to 29 s (30 k-points) on 4 vCPUs (AMD EPYC), summing to 76 s.", "r²SCAN relaxation in a fixed cell, 2 runs (4 k-points, cell with vacuum): 95 s (96 atoms, 10 steps) and 2.6 min (160 atoms, 9 steps) on 16 vCPUs (AMD EPYC).", "r²SCAN single point with band energies (160 atoms, 6 k-points, bands at 14 k-points, cell with vacuum): 3.2 min on 16 vCPUs (AMD EPYC).", "r²SCAN single point with band energies, 2 runs (32 atoms, bands at 1 k-point): 16 s (12 k-points) and 20 s (18 k-points) on 4 vCPUs (AMD EPYC).", "HSE06 single point with band energies (32 atoms, 12 k-points, bands at 2 k-points): 27 s on 16 vCPUs (AMD EPYC).", "HSE06 single point (96 atoms, 2 k-points, cell with vacuum): 89 s on 16 vCPUs (AMD EPYC).", "Together these used 25 vCPU-hours.", "These runs were for 7 cuts of its faces together."]}}